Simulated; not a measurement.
{"formula": "C18H14N8", "space_group": "P-1", "property": "refractive index and optical absorption", "method": {"name": "r²SCAN+rVV10 by independent particles, moved to HSE06's gap, without excitons, local fields, phonons or spin–orbit coupling", "program": "dft", "known_error": "In our tests on three crystals of molecules or rare-gas atoms the refractive index was 6 to 9% too high, partly because their relaxed cells are denser than the measured ones."}, "notes": ["Local fields, which are strong in a molecule or a molecular ion, would lower the index most along its bonds, and can halve the birefringence.", "The onsets rest on HSE06's gap, which is too narrow in such crystals, and leave out excitons, which lower a real edge and so take back much of that error, or reverse it. In our two tests, that gap lay 0.3 and 0.4 eV above the measured edge of absorption.", "Coordinates of k are in the reciprocal axes of the conventional cell.", "The remaining notes are on the crystal's structure and ground state.", "In a crystal of molecules, the gap in r²SCAN+rVV10 was typically 35 to 45% narrower than by G₀W₀ in our tests."], "structure": {"cell": {"a": 6.291, "b": 6.72, "c": 9.668, "alpha": 78.58, "beta": 76.79, "gamma": 80.24}, "sites": [["C", "2i", 0.0088, 0.0233, 0.1939], ["C", "2i", 0.1557, 0.433, 0.832], ["C", "2i", 0.1902, 0.5654, 0.7031], ["C", "2i", 0.2221, 0.932, 0.1592], ["C", "2i", 0.257, 0.7933, 0.2841], ["C", "2i", 0.286, 0.0272, 0.5839], ["C", "2i", 0.301, 0.4752, 0.9102], ["C", "2i", 0.3639, 0.1828, 0.4757], ["C", "2i", 0.4251, 0.8428, 0.6062], ["H", "2i", 0.0909, 0.866, 0.8697], ["H", "2i", 0.0389, 0.3241, 0.865], ["H", "2i", 0.1148, 0.5965, 0.6099], ["H", "2i", 0.261, 0.3275, 0.457], ["H", "2i", 0.3343, 0.9589, 0.057], ["H", "2i", 0.327, 0.4055, 1.0169], ["H", "2i", 0.4047, 0.6932, 0.3027], ["N", "2i", 0.0789, 0.7963, 0.3885], ["N", "2i", 0.0728, 0.0607, 0.6674], ["N", "2i", 0.3499, 0.6749, 0.7089], ["N", "2i", 0.4192, 0.6229, 0.8358]], "relaxed_in": "r²SCAN+rVV10", "starting_structure": "a measured one from the Crystallography Open Database"}, "values": {"refractive_index_at_long_wavelengths": 1.83, "electronic_permittivity": 3.34, "refractive_index_at_589_nm": 1.89, "refractive_index_at_589_nm_by_polarisation": {"at 38° from b": 1.64, "at 53° from b": 1.92, "at 42° from a": 2.08}, "birefringence_at_long_wavelengths": 0.365, "birefringence_at_589_nm": 0.434, "abbe_number": 17, "onset_of_direct_absorption_at_1_per_μm_eV": 4.11, "onset_above_band_gap_eV": 0.0, "onset_of_direct_absorption_at_10_per_μm_eV": 4.11, "direct_absorption_at_589_nm_per_μm": 0, "efficiency_of_an_ideal_solar_cell_0.5_μm_thick_by_direct_absorption_percent": 0.0}, "ground_state": {"method": "r²SCAN+rVV10", "program": "dft", "energy_above_hull_meV_per_atom": 291, "magnetic_order": "none"}, "notes_on_the_results": {"notes": ["Every transition is moved up by 0.71 eV, which makes the least direct gap 4.11 eV, as in HSE06. That is also its band gap.", "The transition across r²SCAN+rVV10's least direct gap, at the zone-boundary point k = (0, 0.5, 0), is allowed: its Kane energy 2|p|²/m is 2.37 eV, as a mean over polarisations.", "Some polarisation reaches 1 per μm at 4.11 eV, and at 4.68 eV all of them do, a spread of 0.58 eV. The first polarisation lies at 31° from a and the last at 29° from c, 87° apart.", "Up to 11 eV, the mean ε₂, smoothed by 0.1 eV, has 5 peaks, of which the lowest in energy and the most prominent are 5.5 at 4.3 eV, 3.7 at 6.3 eV, 3.3 at 6.9 eV and 2.5 at 7.9 eV.", "The remaining notes are on the crystal's structure and ground state.", "Its volume ends 7% smaller than in the measured structure from which it began. The calculation leaves out thermal and zero-point expansion."]}, "run_times": {"this_property": ["HSE06 single point with band energies (40 atoms, 18 k-points, bands at 7 k-points): 26 s on 16 vCPUs (AMD EPYC).", "r²SCAN+rVV10 single point with independent-particle optics (40 atoms, 60 k-points, 159 bands, k·p interpolation between the k-points): 38 s on 16 vCPUs (AMD EPYC).", "r²SCAN+rVV10 single point with independent-particle optics (40 atoms, 60 k-points, 1 k-point for the optics, 56 empty bands): 23 s on 16 vCPUs (AMD EPYC).", "Together these used 23 vCPU-minutes."]}}